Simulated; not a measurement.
{"formula": "CeAgTeS", "space_group": "R-3m", "property": "refractive index and optical absorption", "method": {"name": "r²SCAN+rVV10 by independent particles, moved to HSE06's gap, without excitons, local fields, phonons or spin–orbit coupling", "program": "dft", "known_error": "We have no test on magnets, and in our tests on 54 other crystals with direct gaps over 1.2 eV, it missed the refractive index measured below the gap by 3% on average."}, "notes": ["Spin–orbit coupling, which is left out, splits a partly filled f shell, and may change the gap and this spectrum markedly.", "The onsets share the error of HSE06's gap. We have no test on such magnets, and in our tests on 44 magnetic insulators of 3d metals HSE06 missed the measured gap by 0.7 eV on average.", "The remaining notes are on the crystal's structure and ground state.", "r²SCAN leaves the 4f electron of trivalent Ce at the Fermi level, which can make an insulator a metal. A partly filled 4f shell has several states in r²SCAN, and a calculation can end in one that is up to 0.1 eV per atom above the lowest.", "Beside the open 4f shell of trivalent Ce, Eu or Yb, the gap in r²SCAN+rVV10 usually opens at the 4f levels, and was 4 to 8 times too narrow in our tests on five oxides.", "r²SCAN+rVV10 can choose the wrong magnetic order, or give one to a crystal that really has none."], "caution": "Some of these results are doubtful; see the notes after them.", "values": {"refractive_index_at_long_wavelengths": 2.57, "electronic_permittivity": 6.58, "refractive_index_at_589_nm": 2.72, "refractive_index_at_589_nm_by_polarisation": {"across c": 2.72, "along c": 2.74}, "birefringence_at_long_wavelengths": 0.024, "birefringence_at_589_nm": 0.026, "abbe_number": null, "onset_of_direct_absorption_at_1_per_μm_eV": 2.64, "onset_above_band_gap_eV": 0.41, "onset_of_direct_absorption_at_10_per_μm_eV": 3.87, "direct_absorption_at_589_nm_per_μm": 0, "efficiency_of_an_ideal_solar_cell_0.5_μm_thick_by_direct_absorption_percent": 7.0}, "structure": {"cell": {"a": 4.637, "c": 34.964}, "sites": [["Ag", "6c", 0, 0, 0.1922], ["Ce", "6c", 0, 0, 0.3856], ["Te", "6c", 0, 0, 0.1107], ["S", "6c", 0, 0, 0.3033]], "relaxed_in": "r²SCAN+rVV10", "starting_structure": "a calculated one from the Alexandria database"}, "ground_state": {"method": "r²SCAN+rVV10", "program": "dft", "energy_above_hull_meV_per_atom": 12, "magnetic_order": "ferromagnetic", "kind_of_order_is_decided_in_this_method": false}, "notes_on_the_results": {"notes": ["Every transition is moved up by 1.95 eV, which makes the least direct gap 2.64 eV, as in HSE06. The band gap in HSE06 is 2.24 eV, and without phonons nothing is absorbed between the two.", "The transition across r²SCAN+rVV10's least direct gap, at Γ, is weak: its Kane energy 2|p|²/m is 0.07 eV, as a mean over polarisations (0.00 across c and 0.22 along c). The first transition at that point whose mean Kane energy is 1 eV or more lies 1.84 eV higher.", "The polarisations' onsets lie close together: their spread, from where one reaches 1 per μm to where all do, is 0.03 eV.", "Up to 10 eV, the mean ε₂, smoothed by 0.1 eV, has peaks of 1.2 at 2.8 eV, 9.5 at 5.3 eV and 11 at 7.3 eV.", "The mean index rises by 0.1884 from 656 to 486 nm, for an Abbe number of 9.2, which doesn't count, since the crystal absorbs at or near those wavelengths.", "Sunlight (AM1.5G) offers 10.0 mA/cm² above the band gap of 2.24 eV, of which a film 500 nm thick on a mirror, with no reflection at its front, absorbs 4.0 by direct transitions. With only the radiative loss of a perfect absorber with that gap, a film's efficiency would be 7.0%. With so indirect a gap a real film also absorbs with a phonon's help, as silicon does, and could be far more efficient. That is as uncertain as the absorption near the edge.", "The shift exceeds the gap that it corrects, so the strength of the absorption near the edge is uncertain. Where that absorption is strong, the index is uncertain too, even at long wavelengths. In a magnet one shift for all transitions is crude, and those within an ion's own shell, which colour many such crystals, are missing. If p, d or f levels of Te form a band edge, spin–orbit coupling mixes them, which can brighten a weak or forbidden transition, though not one that parity forbids. r²SCAN+rVV10 misplaces the f levels of Ce, so the transitions from or to them are unreliable.", "The remaining notes are on the crystal's structure and ground state.", "The magnetic order is undecided, since the lowest states are too close to rank with confidence."]}, "run_times": {"this_property": ["HSE06 single point with band energies, with its SCF unconverged, 2 runs (8 atoms, 49 k-points, bands at 6 k-points, spin-polarised): 56 s to 2.0 min each on 16 vCPUs (Intel Xeon).", "PBEsol+U single point, 3 runs (8 atoms, 16 k-points, spin-polarised): 14 to 72 s each on 4 vCPUs (Intel Xeon), summing to 1.7 min.", "PBEsol+U search for the lowest filling of the orbitals (8 atoms, 16 k-points, spin-polarised, light settings): 64 s on 4 vCPUs (Intel Xeon).", "HSE06 single point with band energies (8 atoms, 49 k-points, bands at 6 k-points, spin-polarised): 3.0 min on 16 vCPUs (Intel Xeon).", "r²SCAN+rVV10 single point with independent-particle optics, 2 runs (8 atoms, 242 k-points, spin-polarised): 4.4 min (1 k-point for the optics, 37 empty bands) and 29 min (64 empty bands, k·p interpolation between the k-points) on 4 vCPUs (Intel Xeon).", "Together these used 4.0 vCPU-hours."]}}